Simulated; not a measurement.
{"formula": "LaIrAl2", "space_group": "Cmcm", "property": "Mössbauer parameters", "of": {"nucleus": "193Ir"}, "method": {"name": "r²SCAN", "program": "dft", "known_error": "These runs use's own PAW data, which differ from the ground state's."}, "notes": ["Spin–orbit coupling is left out, which can move the gradients at and beside Ir. In our tests it moved some heavy elements' by next to nothing, and Bi's in Bi₂Se₃ by over half."], "structure": {"cell": {"a": 4.236, "b": 10.854, "c": 7.287}, "sites": [["La", "4c", 0, 0.0547, 0.25], ["Ir", "4c", 0, 0.7855, 0.25], ["Al", "8f", 0, 0.327, 0.0586]], "relaxed_in": "r²SCAN", "starting_structure": "a calculated one from the Alexandria database"}, "values": {"sites": {"Ir": {"isomer_shift_mm_per_s": 1.24, "quadrupole_splitting_mm_per_s": 4.23, "Vzz_1e21_V_per_m2": 27.2, "asymmetry": 0.22, "Vzz_axis": "along b"}}}, "ground_state": {"method": "r²SCAN", "program": "dft", "energy_above_hull_meV_per_atom": 0, "magnetic_order": "none"}, "notes_on_the_results": {"notes": ["The parameters are for atoms at rest. Velocities are for the γ ray of 73 keV. The splitting has the sign of eQVzz, for the ground level's tabulated quadrupole moment Q of +751 mb (Stone, IAEA, INDC(NDS)-0833, 2021).", "By Löwdin's projections in the DFT code, Ir's d orbitals hold 8.19 electrons, and dxy + dx²−y² − (dxz + dyz)/2 − dz² is 0.00, with z along the axis of Vzz. These counts move charge from anions to cations, so they compare only between sites with like neighbours, and to about 0.03 electron. A positive imbalance makes Vzz more positive, but uneven p orbitals, which aren't counted, often outweigh it.", "The isomer shift is against Ir metal, from the density at the nucleus by a straight line that is fitted to the measured shifts of 7 sites. So few sites make the known error itself unsure, and five of them are complex ions, which we calculated in salts of our own choice."]}, "run_times": {"this_property": ["r²SCAN single point with electric field gradients (8 atoms, 2,520 k-points): 3.3 min on 4 vCPUs (Intel Xeon).", "r²SCAN single point with electric field gradients on a coarser k-mesh as a check (8 atoms, 1,344 k-points): 63 s on 4 vCPUs (Intel Xeon).", "r²SCAN single point (8 atoms, 540 k-points): 20 s on 4 vCPUs (AMD EPYC).", "Together these used 19 vCPU-minutes."]}}